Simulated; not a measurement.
{"formula": "SiSe2", "space_group": "P2_1/c", "property": "point defect", "of": {"defect": "Si on Se's site", "site": ["Se", "4e", 0.4929, 0.1918, 0.7288]}, "method": {"name": "HSE06 supercell at one k-point, with the atoms held where r²SCAN+rVV10 left them after a search in PBEsol, and corrected for its size", "program": "VASP 6.6.1, with our DFT code for the band gap and the permittivities, and pydefect 0.10.1 for the correction", "known_error": "This sort of defect wasn't checked systematically, but donors' levels deeper than 0.1 eV were 0.3 eV from measured ones on average, and anion vacancies' 0.5 eV."}, "notes": ["Charges from +2 to −2 were calculated, in a supercell of 72 atoms whose images lie 9.6 Å apart. There, at one mean-value k-point, away from Γ, VASP relaxed 16 defect structures with PBEsol, and then, with r²SCAN+rVV10, the best at each charge that the defect held. A relaxation stops, often at its first step in the second functional, once it is predicted to gain under 4 meV more in the first or 8 meV in the second, and that gain is counted. One that runs out of steps may have up to 50 meV left. The size correction (after Kumagai and Oba) uses a static permittivity of 5.0 to 7.2 by axis. Of three sites it is on the one that is lowest at a charge of −2, by 0.18 and 0.83 eV in PBEsol. Its other charges were started only there, and on another site its levels may differ. Of the four sites that Se has, only three were calculated.", "VASP then ran HSE06 on six of the defect's structures and on the perfect cell, with the atoms held. Those are the states that were stable in r²SCAN or might become so, and the hybrid hasn't tested any other charge. The valence-band top is the perfect cell's highest level, moved by r²SCAN's step from its k-point to the true top, and the gap of 3.2 eV is HSE06's by our DFT code.", "The remaining notes are on the crystal's structure and ground state.", "The gap in r²SCAN+rVV10 is typically 20 to 30% too narrow, by our tests."], "caution": "Some of these results are doubtful; see the notes after them.", "structure": {"cell": {"a": 6.302, "b": 16.984, "c": 6.173, "beta": 100.23}, "sites": [["Si", "4e", 0.1231, 0.0644, 0.1221], ["Si", "4e", 0.3649, 0.1951, 0.3578], ["Se", "4e", 0.0084, 0.0488, 0.7524], ["Se", "4e", -0.0024, 0.6809, 0.2584], ["Se", "4e", 0.4929, 0.1918, 0.7288], ["Se", "4e", 0.4856, 0.0778, 0.2434]], "relaxed_in": "r²SCAN+rVV10", "starting_structure": "a calculated one from the Materials Cloud three-dimensional crystals database, as copied in the data set Massive Atomic Diversity"}, "values": {"host_band_gap_eV": 3.24, "stable_charges": [2, 1, 0, -1, -2], "transition_levels": [{"charges": "+2/+1", "above_valence_band_eV": 0.21, "below_conduction_band_eV": 3.03}, {"charges": "+1/0", "above_valence_band_eV": 0.93, "below_conduction_band_eV": 2.32}, {"charges": "0/-1", "above_valence_band_eV": 2.24, "below_conduction_band_eV": 1.0}, {"charges": "-1/-2", "above_valence_band_eV": 2.68, "below_conduction_band_eV": 0.56}]}, "ground_state": {"method": "r²SCAN+rVV10", "program": "our DFT code", "energy_above_hull_meV_per_atom": 0, "magnetic_order": "none"}, "notes_on_the_results": {"notes": ["As the Fermi level rises through the gap, the defect's charge goes from +2 to +1, then 0, then −1, then −2. (+2/+1) lies 0.21 eV above the valence-band top and 3.03 eV below the conduction-band bottom. (+1/0) lies 0.93 eV above the valence-band top and 2.32 eV below the conduction-band bottom. (0/−1) lies 2.24 eV above the valence-band top and 1.00 eV below the conduction-band bottom. (−1/−2) lies 2.68 eV above the valence-band top and 0.56 eV below the conduction-band bottom.", "Counting from the valence-band top, the study from r²SCAN+rVV10's energies, in the same gap, has (+2/+1) at 0.06 eV; (+1/0) at 0.95 eV; (0/−1) at 2.07 eV; (−1/−2) at 2.67 eV.", "At a charge of −2, it has 2 Si at 2.35 Å and 1 Se at 2.44 Å, where Se had 2 Si at 2.29 Å, and lies 0.3 Å off the site, and one Se atom has moved 1.3 Å towards the defect's site. At a charge of −1, with one unpaired electron and 63% of the atoms' spin on one Si, it has 2 Si at 2.32 Å, where Se had 2 Si at 2.29 Å, and lies 0.3 Å off the site. At a charge of 0, it has 2 Si at 2.35 to 2.42 Å and 1 Se at 2.63 Å, where Se had 2 Si at 2.29 Å, and lies 0.5 Å off the site, and one Se atom has moved 1.1 Å towards the defect's site. At a charge of +1, with one unpaired electron and 56% of the atoms' spin on one Si, it has 2 Si at 2.35 to 2.42 Å and 1 Se at 2.49 Å, where Se had 2 Si at 2.29 Å, and lies 0.3 Å off the site, and one Se atom has moved 1.2 Å towards the defect's site. At a charge of +2, it has 4 Se at 2.50 to 3.04 Å, where Se had 2 Si at 2.29 Å (of which 2 Si are now 3.35 to 4.01 Å away), and lies 2.2 Å off the site.", "That near the valence-band top, and at so high a charge, (+2/+1) may not lie in the gap at all, given the error of the correction for the cell's size.", "At a charge of +2 it has moved so far that it is really an interstitial beside a vacancy. Only the nearest neighbours are listed, so longer bonds may be left out.", "HSE06 often makes so wide a gap too narrow, by a few tenths of an eV or, in the widest, by over 2 eV, so levels may lie further from one edge or both than is given, and one just inside the true gap may be missed."]}, "run_times": {"this_property": ["Our DFT code, r²SCAN single point, 2 runs (24 atoms): 21 s (16 k-points) and 58 s (64 k-points) on 4 vCPUs (Intel Xeon 6975P-C).", "Our DFT code, r²SCAN single point with band energies, 4 runs (24 atoms): from 17 s (30 k-points, bands at 4 k-points) to 80 s (16 k-points, bands at 30 k-points) on 4 vCPUs, summing to 3.1 min.", "Our DFT code, HSE06 single point with band energies (24 atoms, 16 k-points, bands at 2 k-points): 3.0 min on 32 vCPUs (AMD EPYC).", "Our DFT code, r²SCAN DFPT Γ-point phonons, permittivity and Born charges with their ground state (24 atoms, 30 k-points, further k-points of its own for the field's response): 8 s on one H100 GPU.", "pydefect, finite-size charge corrections, 24 runs: 1 to 6 s each on 4 vCPUs (AMD EPYC), summing to 62 s.", "Its runs, timed or not, include those on the perfect crystal, and the semilocal search for the defect's structures."]}}